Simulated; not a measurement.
{"fragment": "CHC", "formula": "C2H", "covered_by": "O*, 6 in the cell, or 6.0 a nm²", "face": "Rh(111)", "about": "Part of a network of reactions for the thermal atomic layer deposition of Rh on itself. The slab was cut from the crystal at rev-vdW-DF2's lattice (a = 3.811 Å), and is 6.6 Å thick, with its lowest 50% of atoms held. In rev-vdW-DF2's tests of this slab with Cl, CO and an adatom, a finer k-mesh than the energies' moved an energy of adsorption by up to 0.01 eV (0.6%), a wider cell (where the site was the same) by 0.04 eV (2.1%), and more held layers by 0.06 eV (3.0%), where the percentages are of those energies' mean size. The clean slab has no moment in rev-vdW-DF2, but r²SCAN+rVV10 has a magnetic state that is 3 meV an atom lower, which isn't used.", "method": "Plane-wave PAW DFT in our DFT code. rev-vdW-DF2 made the structures and vibrations, from starts that learned potentials proposed, and r²SCAN+rVV10, optB88-vdW and RPBE are single points on those structures. optB88-vdW is close kin to rev-vdW-DF2, so their agreement shows little. RPBE has no dispersion, so it binds large fragments too weakly, to the slab and to each other. A star marks what is adsorbed. Energies are electronic, with no zero-point energy unless they say so. PET-MAD ran with D3 dispersion. The slab is Rh64, with its lowest 32 atoms held, in a cell of 1.01 nm² by 22.5 Å, with a dipole correction. Its k-mesh is 2×2 shifted for structures and 3×3 shifted for energies, which are extrapolated from a Gaussian smearing of 0.2 eV. Each energy had a search for lower electronic states. rev-vdW-DF2's also tested for a magnet, and the other methods have spin only where it found one. In a bond or a structure the slab's atoms are marked (s) and the layer's (l), and z is from the slab's highest atom under the layer alone. Atoms count as bonded within 1.22 times the sum of their covalent radii plus 0.1 Å, and hollows of different stacking aren't told apart. Wavenumbers are with the slab held still, so by the reduced mass the stretch of a bond to one of its atoms is too low, by up to about half where that atom is much the lighter. The layer is held still too, so the stretch of a heavy atom's bond to one of its light atoms can be several times too low. The layer's copies are spectators, and whatever the equation names is added to them. Every structure has that same count, which stay whole on the slab but are arranged anew, and its energy is taken against the layer alone, as its own search arranged it, which needn't be the lowest way. What is added can squeeze the spectators into the rest of a small cell, which can cost more than on a wide face at this coverage. Only a metal atom that is added, bare or in a complex, may bond to spectators, and not if one of its ligands is their like. Any other bond to one counts as another species, and so as another step. Whether such a layer would form, or last at a process's temperature, isn't tested here.", "the_layer_alone_in_rev-vdW-DF2": {"copies_by_their_bonds": {"O to 3 Rh": 6}}, "known_errors": ["Against 9 binding energies of H, O and small molecules on Ru, Rh and Ir, derived from measurements, the mean absolute error was 0.33 eV (29% of the mean size) in rev-vdW-DF2, 0.49 (43%) in r²SCAN+rVV10, 0.33 (29%) in optB88-vdW and 0.29 (25%) in RPBE. In rev-vdW-DF2, all of them were too strong. RPBE's error is mostly that of NH₃ and two alkanes, which it binds too weakly or not at all. In rev-vdW-DF2, 7 differences between them of over 0.2 eV (0.61 on average) were 25% off, and 100% had the right sign. So rev-vdW-DF2 missed our pass mark (0.2 eV and 25%, with differences under 50% off and 85% right in sign). Trends between faces are barely tested. No measured case had a halogen, a precursor or a large ligand, or was on Mo or a compound.", "That check is of clean faces. Among spectators only two values were checked, water's binding among O on Ru and CO's barrier to burning among O on Rh (with 0.44 of a layer, against the measured 0.5), and the mean absolute error was 0.18 eV (20% of the mean size) in rev-vdW-DF2, 0.33 (37%) in r²SCAN+rVV10, 0.18 (21%) in optB88-vdW and 0.27 (30%) in RPBE. These are too few for a pass.", "A lower arrangement may exist. A fragment that is no step's reactant has seldom had such a start.", "Of 161 random states and tops on covered faces, a search twice as long from another seed found one lower by over 0.1 eV for 29 (18%), by 1.12 eV at most, and only a higher one for 25. It found one for 1 of the 2 that had none.", "In 14 random cases with no spin in the narrower cells, VASP's r²SCAN+rVV10 gave the saddles' heights over their two ends within 0.008 eV of this program's on average (1.0% of their mean size), and 0.04 eV at worst."], "search": "The learned potential PET-MAD relaxed 56 starts, and then 32 changes to the lowest. Some were set aside, as a spectator rose out of contact with the slab (1 start). Another learned potential relaxed the lowest again. DFT relaxed 5 of the proposed structures.", "reaction": "2 CH4(g) → CHC* + 3.5 H2(g)", "its_energy_eV": {"covered": {"rev-vdW-DF2": 3.24, "r²SCAN+rVV10": 3.36, "optB88-vdW": 3.37, "RPBE": 4.11, "range": "0.87 eV, 25% of their mean size (0.13 eV without RPBE)", "signs": "agree"}, "clean": {"rev-vdW-DF2": 2.44, "r²SCAN+rVV10": 2.57, "optB88-vdW": 2.57, "RPBE": 3.2}}, "rise_from_the_clean_face_eV": {"rev-vdW-DF2": 0.8, "r²SCAN+rVV10": 0.79, "optB88-vdW": 0.8, "RPBE": 0.9, "range": "0.11 eV, 13% of their mean size (0.01 eV without RPBE)", "signs": "agree"}, "in_rev-vdW-DF2": {"bonded": "C to 3 Rh (×2)", "bonded_on_the_clean_face": "C to 3 Rh (×2)", "bonds_to_the_slab_Å": {"C1–Rh(s)": [1.95, 1.96, 2.08], "C2–Rh(s)": [2.13, 2.23, 2.35]}, "own_bonds_Å": {"C1–C2": 1.37, "C2–H3": 1.09}, "bader_charge_e": -0.39, "bader_charges_e": {"C1": -0.32, "C2": -0.22, "H3": 0.15}, "work_function_eV": {"the_layer_alone": 6.18, "with_it": 5.85}, "wavenumbers_cm-1": "144 295 396 436 540 698 912 1323 3081", "to_the_nearest_spectators_Å": ["C2–O(l) 2.75", "C1–O(l) 2.89", "C1–O(l) 4.09"], "structure_Å": "C1 0.00 0.00 1.04; C2 -0.27 -1.28 1.45; H3 -0.42 -1.72 2.43; Rh(s) -1.53 -0.70 -0.17; Rh(s) -0.12 1.65 0.02; Rh(s) 1.35 -0.74 -0.17; Rh(s) -0.11 -2.95 -0.02; O(l) -1.50 -3.73 1.18; O(l) -1.62 2.39 1.14; O(l) 2.49 3.25 1.14"}, "run_times": ["a search for a fragment's layers with the learned potential PET-MAD (84 atoms): 712 s on 16 vCPUs (AMD EPYC).", "anneals by molecular dynamics, and relaxations with a learned potential, and not DFT (70 atoms): 103 s on one shared H100.", "relaxations with a learned potential, and not DFT, 2 runs (70 to 73 atoms): 1 to 2 s each on one shared H100.", "rev-vdW-DF2 relaxation of a slab in our DFT code, 9 runs (70 to 73 atoms): 34 to 247 s each on 16 vCPUs (AMD EPYC, Intel Xeon).", "rev-vdW-DF2 single point on a slab in our DFT code, with a search for lower electronic states, 4 runs (70 to 73 atoms): 15 to 780 s each on 16 vCPUs (AMD EPYC, Intel Xeon).", "a search for a fragment's poses with the learned potential PET-MAD (67 atoms): 129 s on 16 vCPUs (AMD EPYC).", "a search for a fragment's poses among spectators with the learned potential PET-MAD (73 atoms): 207 s on 16 vCPUs (Intel Xeon).", "r²SCAN+rVV10 single point on a slab in our DFT code, with a search for lower electronic states, 2 runs (70 to 73 atoms): 150 to 165 s each on 16 vCPUs (AMD EPYC).", "optB88-vdW single point on a slab in our DFT code, with a search for lower electronic states, 2 runs (70 to 73 atoms): 65 to 71 s each on 16 vCPUs (Intel Xeon).", "RPBE single point on a slab in our DFT code, with a search for lower electronic states, 2 runs (70 to 73 atoms): 28 to 76 s each on 16 vCPUs (AMD EPYC, Intel Xeon).", "rev-vdW-DF2 force constants of an adsorbate by finite differences in our DFT code (73 atoms): 285 s on 16 vCPUs (AMD EPYC)."]}